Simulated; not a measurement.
{"title": "Selective deposition: MoCl₅ [molybdenum pentachloride] on a layer of the inhibitor SiMe₃(NMe₂) [(dimethylamino)trimethylsilane] on amorphous HfO₂ with 6.7 OH per nm²", "layer": {"each_molecule_binds_by": "SiMe₃(NMe₂) + H* → SiC₃H₉* + C₂H₇N", "note": "The layer is taken as given here, whether or not it would form and last at a process's temperature."}, "notation": "A star marks what is bound to the surface, and an inhibitor's group is written as its formula in square brackets.", "series": [{"series": "Selective deposition: MoCl₅ [molybdenum pentachloride] on a layer of SiMe₃(NMe₂) [(dimethylamino)trimethylsilane] on each surface", "what_changes": "the surface"}, {"series": "Selective deposition: each precursor on a layer of SiMe₃(NMe₂) [(dimethylamino)trimethylsilane] on amorphous HfO₂ with 6.7 OH per nm²", "what_changes": "the precursor"}, {"series": "Selective deposition: MoCl₅ [molybdenum pentachloride] on a layer of each inhibitor on amorphous HfO₂ with 6.7 OH per nm²", "what_changes": "the inhibitor"}], "method": {"slab": "The slab was cut from a glass that the learned potential PET-MAD-S 1.6 quenched from the melt, and that r²SCAN+rVV10 relaxed to zero stress. Its lower part is held, and carries three split water molecules. That potential placed the water, and annealed the slab, and r²SCAN+rVV10 then chose among several forms. Learned potentials proposed the layer's packing. For this record DFT relaxed all but the 49 held atoms of the slab's 141 (Hf₂₈Si₃C₉H₃₈O₆₃), in a periodic cell of 11.05 by 10.82 Å at 92° (1.19 nm²) that is 30 Å high. Those atoms and that height are the full layer's.", "dft": "Plane-wave PAW DFT, with a cutoff of 540 eV (around which the plane waves fade out), the Γ point alone, Gaussian smearing of 0.01 eV and a dipole correction. Each gas is one molecule in a box, at the same cutoff. Structures were converged on r²SCAN+rVV10's own forces, to 0.05 eV/Å, or at worst 0.1, unless a doubt says otherwise, by our optimiser, in which a learned potential only chooses the next point. Each energy is then a single point with a search for lower electronic states, magnetic ones included. The values in HSE06-D3(BJ), optB88-vdW and rev-vdW-DF2 are such single points on r²SCAN+rVV10's structures, and not those methods' own minima or saddles.", "search": "The structures were proposed by the potential PET-MAD (PET-MAD-S 1.6, learned from r²SCAN without spin), with D3(BJ) added. For binding, the whole precursor was dropped on the layer from up to 32 starts, and the lowest were briefly annealed with the layer. A reaction's own start counts as bound too, unless the potential's way in to it has a hump that would hinder it. A lower start behind such a hump is noted, or listed as a reaction if it binds by over 1.8 eV. Each search's energies count from the lowest, in DFT, of a few forms of the layer alone, among them any lower one that it had itself made. These reactions were searched, unless a note says otherwise: the sort that is fastest on the clean face and up to two others, at the roomiest places that the layer leaves, and the likeliest of a few sorts of attack on the inhibitor. For each, the precursor was lowered into the layer from up to 32 starts, held with its bonds half made, and annealed. The lowest structures were climbed to saddles, or scanned along those bonds. Where the top was low, the precursor was also drawn back out by stages, to look for a higher point on its way in. DFT then converged the best path's top and its products, but didn't follow the path between them. A saddle has a negative curvature in DFT along the reacting bonds, and may have soft unstable motions besides. Where none was reached, the top is a structure that springs held, without the springs' energy, which can lie above or below the true saddle. Where the way in has a top too, the values are for the one whose free energy at 500 K is estimated to be higher, and each rate takes whichever is higher by its own method and temperature. A second learned potential also annealed some of the best structures, and its structure is used where DFT found that clearly lower. A lower pose or path, or another reaction altogether, may exist.", "warnings": "The optimiser's points go through the program's interface for dynamics, which can warn of a trajectory's energy whenever the search jumps to an unrelated structure. A real change of electronic state at a given structure shows against its single point, and is then listed as a doubt.", "states": "All of these are r²SCAN+rVV10's, unless a key names another method. An atom's number is its place in the cell, and a bonded neighbour is any atom within about 1.3 times the sum of the covalent radii, which at a saddle can be a mere contact. Energies count from the surface before the step, with any arriving gas far away. Atoms' moments are Hirshfeld's. A slab's gap and edges are those of the whole thin slab at its k-points, surface states and underside included, so they aren't the material's own. The dipole is the whole cell's, and is positive where its positive end is on top. The room above a site is the mean distance to the inhibitors' nearest heavy atom from points 1.5, 3 and 4.5 Å above it, each counted up to 6 Å. Positions are those of the precursor and the atoms that hold it, with the vacuum along +z.", "rates": "Rates are by transition-state theory, from each named method's energies on r²SCAN+rVV10's structures, with a value for each temperature. The spread is the range of the methods' logarithms. rev-vdW-DF2 and optB88-vdW are close kin, so their agreement shows little. Gases are ideal, with their translation, rigid rotation, symmetry number and spin. Vibrations from the clean face are r²SCAN+rVV10's harmonic ones for the same sort of state without the inhibitor, so they leave out any entropy that crowding takes. Estimated vibrations come from a rule of ours, which turns a gas's rigid motions into soft vibrations and is fitted to calculated ones, so their prefactors are only typical ones. On 919 calculated states, most of them outside that fit, it misses the free energy's thermal part by 12% on average (about 13-fold in a rate at 280 °C), and by far more with bulky ligands, so it's shifted to match a like calculated state where there is one. Every site is taken to cover 0.2 nm², to match the calculated one, to ignore its neighbours and to trap each molecule that strikes it while it's empty. Desorption follows from that by detailed balance. “At once” marks a constant over kT/h, about 10¹³ s⁻¹, where this theory fails and no spread is given. A reaction's rate is how fast an unreacted site is converted for good, if that were its only reaction. A product can fall back until its by-product leaves, or until a further step uses it up, which is assumed to take a second. Only the time that a site spends unreacted is counted, so a rate can exceed that step's. The rate includes the wait for a molecule, so it can't exceed the collisions, and methods that all reach that limit may still differ on the barrier. Tunnelling, other conformers and a weakly bound molecule's free gliding are left out, so the spread isn't the whole error. These are single steps on an ideal face, and not rates of growth."}, "known_errors": ["This method's transition states missed our check against measurements: r²SCAN+rVV10 put 18 of 19, mostly of small molecules on silicon and metals, lower against the gas than experiments do, and was off by 0.38 eV on average (76% of their mean size, or 3.7 decades in a rate at 250 °C), and rev-vdW-DF2 by 0.30 eV (59%). A second check judged r²SCAN+rVV10's mean errors by pass marks that we fixed beforehand. Its measurements are mostly of small molecules, and its desorptions mostly of weakly bound ones, near 200 K. The 55 free-energy barriers to desorption from metals were 22% off, mostly too high, which passes, but is no better than guessing one value for all (rev-vdW-DF2 was 30% off, mostly too low, and misses). Without Au and Ag r²SCAN+rVV10's error is 32%, which would miss. The 31 on bare oxides and graphite were 18% off, which passes (rev-vdW-DF2 was 29% off, and misses). The 20 prefactors of desorption were 1.5 decades off, mostly too high, which only just passes, but is no better than guessing one value for all. The 16 free-energy barriers to a first reaction on metals were 26% off, mostly too low, which misses (rev-vdW-DF2 was 26% off, mostly too low, and misses). The 14 free-energy barriers to a layer's decomposition on metals were 51% off, mostly too high, which misses, and is no better than guessing one value for all (rev-vdW-DF2 was 50% off, and misses). The worst was four times too high, in a perfect layer that left its fragments no free site, and 3 more layers gave no value. The 10 chances that a precursor reacts at a collision were 4.2 decades off, too high in 8, which misses, and is no better than guessing one value for all (rev-vdW-DF2 was 4.0 decades off, too high in 8, and misses). About half of those references are our estimates from the dose that saturates a face, whereas the calculation is for its best site. The 12 chances that H₂ or CH₄ reacts at a collision with a metal were 1.6 decades off, too high in 12, which passes (rev-vdW-DF2 was 1.0 decades off, too high in 10, and passes). The 43 full layers' densities were 27% off, which misses. On metals the outcome was right for 42 of 43 molecules that react on heating, and 18 of 27 that leave whole, which misses. Another 5 of its slowest cases hadn't ended. No rate was checked for a precursor of Mo, Ru or Hf, on a native oxide, or for any precursor on a layer.", "The layer is one packing in a small periodic cell, on an ideal slab, and a missing molecule repeats in every cell. A real layer has a range of gaps, and boundaries and dirt, and can spread aside to make room. A co-reactant can also change it, as by hydrolysing a silane's remaining ligands. So these numbers don't say whether a real film grows. No barrier in a layer has been checked against a measurement.", "Forty cases on layers were searched again, from another seed and with twice the effort. In r²SCAN+rVV10, 76 bound states moved by 0.06 eV on average (5% of the binding), and three were lower by 0.2 to 0.9 eV. 126 reactions' tops moved by 0.15 eV (13% of their mean distance from the gas's level): 12 were lower by 0.2 to 1.3 eV, and 14 higher by 0.2 to 1.0. So the fastest rate at 250 °C moved over a hundredfold on 17 of 75 faces. Both searches share their potentials and their rules for sites, and can miss the same path.", "Outside the rates, energies are electronic ones, extrapolated to no smearing, with no zero-point, thermal or entropy terms and no spin–orbit coupling. They hold for this slab and coverage, and the slab's size wasn't varied for this case.", "These are calculated steps on ideal slabs, and no forecast of whether or where a film grows, even where the methods agree. A rule that we built on such steps called 22 of 50 published cases of selective deposition rightly (44%), where always saying “no selectivity” gets 25."], "doubts": ["This is one patch of 1.2 nm² of one glass, whose sites differ from each other and from other patches'."], "on_the_full_layer": {"the_layer_alone": {"room_above_the_roomiest_site_Å": 3.7, "gap_eV": {"r²SCAN+rVV10": 4.37, "HSE06-D3(BJ)": 5.39}, "band_edges_from_the_vacuum_eV": {"r²SCAN+rVV10": {"highest_filled": -5.53, "lowest_empty": -1.16}, "HSE06-D3(BJ)": {"highest_filled": -6.22, "lowest_empty": -0.83}}, "dipole_e_Å": 0.61}, "binding": {"value": {"quantity": "adsorption energy of the whole precursor, which is negative where it binds", "eV": {"r²SCAN+rVV10": -0.74, "HSE06-D3(BJ)": -0.94, "optB88-vdW": -0.92, "rev-vdW-DF2": -0.61}, "agreement": "The slab's 4 methods with dispersion agree on the sign, and span 0.33 eV, or 45% of r²SCAN+rVV10's value."}, "held_by": "no bond or hydrogen bond, going by distances", "shortest_distances_Å": {"its Cl to the face's O": 2.9}, "height_of_its_Mo_above_the_undisturbed_layer's_highest_heavy_atom_Å": -0.4, "bader_charge_of_the_bound_molecule_e": -0.06}, "reactions": [{"sort": "scission of its Mo–Cl bond", "equation": "MoCl₅ → MoCl₄* + Cl*", "outcome": "DFT converged a saddle, which in the learned potential leads from the whole precursor to the products. On the way in between the inhibitors, the potential found no hump that lay above both its own top of the reaction and a level 1.1 eV under the gas.", "values": [{"quantity": "energy of the saddle, from the layer and the gas apart", "eV": {"r²SCAN+rVV10": 0.33, "HSE06-D3(BJ)": 0.08, "optB88-vdW": 0.33, "rev-vdW-DF2": 0.65}, "agreement": "The slab's 4 methods with dispersion agree on the sign, and span 0.57 eV, or 173% of r²SCAN+rVV10's value."}, {"quantity": "barrier, from the bound precursor to the saddle", "eV": {"r²SCAN+rVV10": 1.06, "HSE06-D3(BJ)": 1.02, "optB88-vdW": 1.25, "rev-vdW-DF2": 1.26}, "agreement": "The slab's 4 methods with dispersion span 0.24 eV, or 23% of r²SCAN+rVV10's value."}, {"quantity": "that top less the same reaction's on the clean face, each from its own reactants apart, in its own cell and at its own best site, which needn't be the same one", "eV": {"r²SCAN+rVV10": 2.9, "HSE06-D3(BJ)": 2.98, "optB88-vdW": 2.69, "rev-vdW-DF2": 2.81}, "agreement": "The slab's 4 methods with dispersion agree on the sign, and span 0.29 eV, or 10% of r²SCAN+rVV10's value."}, {"quantity": "reaction energy with all the products on the surface, from the layer and the gas apart", "eV": {"r²SCAN+rVV10": 0.09, "HSE06-D3(BJ)": -0.11, "optB88-vdW": 0.06, "rev-vdW-DF2": 0.39}, "agreement": "The slab's 4 methods with dispersion disagree on the sign, and span 0.50 eV, about a value near zero."}], "states": [{"state": "the reaction's top", "energy_eV": 0.33, "lengths_Å": {"Mo142–O99": 1.99, "Cl143–Hf73": 2.88, "Mo142–Cl143": 3.18}, "height_of_its_Mo_above_the_undisturbed_layer's_highest_heavy_atom_Å": -2.4, "bonded_neighbours_Å": {"Hf73": "O59 1.98, O63 2.07, O76 2.07, O77 2.18, O66 2.23, O67 2.40, Cl143 2.88", "O99": "H100 0.99, Mo142 1.99, Hf71 2.27", "Mo142": "O99 1.99, Cl144 2.19, Cl147 2.26, Cl145 2.30, Cl146 2.30", "Cl143": "Hf73 2.88"}, "bader_charges_e": {"Hf73": 2.7, "O99": -1.18, "Mo142": 2.15, "Cl143": -0.71}, "moments_muB": {"cell": 1.0, "Mo142": 0.84}, "gap_eV": {"r²SCAN+rVV10": 0.58, "HSE06-D3(BJ)": 1.5}, "dipole_e_Å": 0.37}, {"state": "the products on the surface", "energy_eV": 0.09, "lengths_Å": {"Mo142–O99": 1.94, "Cl143–Hf73": 2.71, "Mo142–Cl143": 3.93}, "height_of_its_Mo_above_the_undisturbed_layer's_highest_heavy_atom_Å": -2.2, "bonded_neighbours_Å": {"Hf73": "O59 2.00, O63 2.06, O76 2.07, O77 2.22, O66 2.23, O67 2.47, Cl143 2.71", "O99": "H100 1.02, Mo142 1.94, Hf71 2.45", "Mo142": "O99 1.94, Cl144 2.17, Cl147 2.25, Cl145 2.29, Cl146 2.31", "Cl143": "Hf73 2.71"}, "bader_charges_e": {"Hf73": 2.69, "O99": -1.14, "Mo142": 2.16, "Cl143": -0.71}, "moments_muB": {"cell": 1.0, "Mo142": 0.82}, "gap_eV": {"r²SCAN+rVV10": 0.54, "HSE06-D3(BJ)": 1.46}, "dipole_e_Å": 0.44}]}, {"sort": "exchange of its Cl with the face's O–H", "equation": "O–H* + MoCl₅ → O–MoCl₄* + HCl"}, {"sort": "an attack across the Si–O bond that anchors the inhibitor", "equation": "O–[C₃H₉Si]* + MoCl₅ → O–MoCl₄* + [C₃H₉Si]Cl", "outcome": "DFT converged a saddle. On the way in between the inhibitors, the potential found no hump that lay above both its own top of the reaction and a level 1.1 eV under the gas.", "doubts": ["Some of these results are doubtful; see the notes after them."], "values": [{"quantity": "energy of the saddle, from the layer and the gas apart", "eV": {"r²SCAN+rVV10": 0.71, "HSE06-D3(BJ)": 0.44, "optB88-vdW": 0.61, "rev-vdW-DF2": 0.84}, "agreement": "The slab's 4 methods with dispersion agree on the sign, and span 0.40 eV, or 56% of r²SCAN+rVV10's value."}, {"quantity": "barrier, from the bound precursor to the saddle", "eV": {"r²SCAN+rVV10": 1.45, "HSE06-D3(BJ)": 1.38, "optB88-vdW": 1.53, "rev-vdW-DF2": 1.45}, "agreement": "The slab's 4 methods with dispersion span 0.15 eV, or 10% of r²SCAN+rVV10's value."}, {"quantity": "reaction energy with all the products on the surface, from the layer and the gas apart", "eV": {"r²SCAN+rVV10": -1.52, "HSE06-D3(BJ)": -1.88, "optB88-vdW": -1.56, "rev-vdW-DF2": -1.29}, "agreement": "The slab's 4 methods with dispersion agree on the sign, and span 0.59 eV, or 39% of r²SCAN+rVV10's value."}, {"quantity": "reaction energy with its last product in the gas, from the layer and the gas apart", "eV": {"r²SCAN+rVV10": -1.03, "HSE06-D3(BJ)": -1.24, "optB88-vdW": -0.88, "rev-vdW-DF2": -0.82}, "agreement": "The slab's 4 methods with dispersion agree on the sign, and span 0.42 eV, or 41% of r²SCAN+rVV10's value."}], "states": [{"state": "the reaction's top", "energy_eV": 0.71, "lengths_Å": {"Si129–Cl143": 2.38, "Mo142–O102": 1.76, "Si129–O102": 2.12, "Mo142–Cl143": 2.53}, "height_of_its_Mo_above_the_undisturbed_layer's_highest_heavy_atom_Å": -1.0, "other_changes_among_the_surface's_own_bonds": "O51–Hf55 formed", "bonded_neighbours_Å": {"O102": "Mo142 1.76, Si129 2.12", "Si129": "C130 1.85, C134 1.87, C138 1.91, O102 2.12, Cl143 2.38", "Mo142": "O102 1.76, Cl144 2.34, Cl147 2.34, Cl146 2.36, Cl145 2.39, Cl143 2.53", "Cl143": "Si129 2.38, Mo142 2.53"}, "bader_charges_e": {"O102": -1.02, "Si129": 2.9, "Mo142": 2.23, "Cl143": -0.64}, "moments_muB": {"cell": 1.0, "Mo142": 0.82}, "gap_eV": {"r²SCAN+rVV10": 1.4, "HSE06-D3(BJ)": 2.62}, "dipole_e_Å": -0.47}, {"state": "the products on the surface", "energy_eV": -1.52, "lengths_Å": {"Si129–Cl143": 2.08, "Mo142–O102": 1.71, "Si129–O102": 5.24, "Mo142–Cl143": 5.58}, "height_of_its_Mo_above_the_undisturbed_layer's_highest_heavy_atom_Å": -1.5, "other_changes_among_the_surface's_own_bonds": "O51–Hf55 formed", "bonded_neighbours_Å": {"O102": "Mo142 1.71, Hf55 2.22", "Si129": "C134 1.85, C130 1.86, C138 1.87, Cl143 2.08", "Mo142": "O102 1.71, Cl144 2.29, Cl145 2.31, Cl147 2.31, Cl146 2.37", "Cl143": "Si129 2.08"}, "bader_charges_e": {"O102": -0.95, "Si129": 2.96, "Mo142": 2.22, "Cl143": -0.8}, "moments_muB": {"cell": 1.0, "Mo142": 0.8}, "gap_eV": {"r²SCAN+rVV10": 1.52, "HSE06-D3(BJ)": 2.78}, "dipole_e_Å": -0.15}, {"state": "the surface without what leaves", "energy_eV": -1.03, "lengths_Å": {"Mo142–O102": 1.71}, "height_of_its_Mo_above_the_undisturbed_layer's_highest_heavy_atom_Å": -1.5, "other_changes_among_the_surface's_own_bonds": "O51–Hf55 formed", "bonded_neighbours_Å": {"O102": "Mo142 1.71, Hf55 2.22", "Mo142": "O102 1.71, Cl144 2.29, Cl145 2.31, Cl147 2.31, Cl146 2.38"}, "bader_charges_e": {"O102": -0.95, "Mo142": 2.22}, "moments_muB": {"cell": 1.0, "Mo142": 0.8}, "gap_eV": {"r²SCAN+rVV10": 1.48, "HSE06-D3(BJ)": 2.74}, "dipole_e_Å": -0.16}], "notes_on_the_results": {"doubts": ["Its saddle wasn't followed down to the reactants and the products.", "Bonds that the equation doesn't show have changed in the reaction's top (Hf55–O102 parted), and its energy includes that."]}}], "rates": {"celsius": [250, 400, 550], "gas_pressure_Pa": 10, "log10_collisions_with_a_site_per_second": [4.1, 4.1, 4.0], "the_whole_molecule": {"vibrations": "estimated", "entropy_of_adsorption_J_per_mol_K_at_400_C_and_1_bar": -166, "desorption": {"log10_prefactor_per_second_at_400_C": 16.5, "arrhenius_activation_energy_eV_at_400_C": {"r²SCAN+rVV10": 0.59, "rev-vdW-DF2": 0.46, "optB88-vdW": 0.78, "HSE06-D3(BJ)": 0.8}, "log10_rate_constant_per_second": {"r²SCAN+rVV10": [10.8, 12.1, 12.9], "rev-vdW-DF2": [12.1, 13.1, "at once"], "optB88-vdW": [9.0, 10.7, 11.8], "HSE06-D3(BJ)": [8.8, 10.6, 11.7], "spread": [3.3, 2.5, null]}}, "log10_share_of_sites_taken_if_it_did_not_react": {"r²SCAN+rVV10": [-6.7, -8.0, -8.9], "rev-vdW-DF2": [-7.9, -9.0, -9.7], "optB88-vdW": [-4.9, -6.7, -7.7], "HSE06-D3(BJ)": [-4.7, -6.5, -7.6], "spread": [3.2, 2.5, 2.1]}}, "reactions": [{"equation": "MoCl₅ → MoCl₄* + Cl*", "note": "By r²SCAN+rVV10 at 250 °C its product mostly falls back, so its rate rests on the assumed further step, and would be higher if that is quicker.", "vibrations": "from the clean face and estimated", "over_its_transition_state_from_the_bound_molecule": {"log10_prefactor_per_second_at_400_C": 10.7, "log10_rate_constant_per_second": {"r²SCAN+rVV10": [0.7, 2.9, 4.3], "rev-vdW-DF2": [-1.2, 1.5, 3.2], "optB88-vdW": [-1.1, 1.5, 3.2], "HSE06-D3(BJ)": [1.0, 3.2, 4.6], "spread": [2.2, 1.7, 1.4]}}, "log10_rate_per_site_per_second_if_it_were_the_only_reaction": {"r²SCAN+rVV10": [-15.9, -15.4, -15.1], "rev-vdW-DF2": [-18.7, -17.7, -17.0], "optB88-vdW": [-15.5, -15.2, -14.9], "HSE06-D3(BJ)": [-13.9, -13.9, -13.9], "spread": [4.8, 3.8, 3.1]}}, {"equation": "O–H* + MoCl₅ → O–MoCl₄* + HCl"}, {"equation": "O–[C₃H₉Si]* + MoCl₅ → O–MoCl₄* + [C₃H₉Si]Cl, where the inhibitor's group is in square brackets", "vibrations": "estimated", "over_its_transition_state_from_the_bound_molecule": {"log10_prefactor_per_second_at_400_C": 10.7, "log10_rate_constant_per_second": {"r²SCAN+rVV10": [-3.1, 0.0, 2.0], "rev-vdW-DF2": [-3.1, 0.0, 2.0], "optB88-vdW": [-3.8, -0.6, 1.5], "HSE06-D3(BJ)": [-2.4, 0.6, 2.4], "spread": [1.4, 1.2, 0.9]}}, "log10_rate_per_site_per_second_if_it_were_the_only_reaction": {"r²SCAN+rVV10": [-9.7, -8.0, -6.9], "rev-vdW-DF2": [-11.0, -9.0, -7.7], "optB88-vdW": [-8.7, -7.2, -6.3], "HSE06-D3(BJ)": [-7.1, -5.9, -5.2], "spread": [3.9, 3.1, 2.5]}}]}}, "on_the_layer_with_one_molecule_missing": {"doubts": ["Some of these results are doubtful; see the notes after them."], "the_layer_alone": {"room_above_the_roomiest_site_Å": 4.4, "gap_eV": {"r²SCAN+rVV10": 4.33, "HSE06-D3(BJ)": 5.29}, "band_edges_from_the_vacuum_eV": {"r²SCAN+rVV10": {"highest_filled": -5.56, "lowest_empty": -1.23}, "HSE06-D3(BJ)": {"highest_filled": -6.25, "lowest_empty": -0.97}}, "dipole_e_Å": 0.58}, "binding": {"doubts": ["Some of these results are doubtful; see the notes after them."], "value": {"quantity": "adsorption energy of the whole precursor, which is negative where it binds", "eV": {"r²SCAN+rVV10": -2.24, "HSE06-D3(BJ)": -2.61, "optB88-vdW": -2.09, "rev-vdW-DF2": -1.82}, "agreement": "The slab's 4 methods with dispersion agree on the sign, and span 0.79 eV, or 35% of r²SCAN+rVV10's value."}, "held_by": "bonding of its Mo to the face's O, bonding of its Cl to the face's Hf and hydrogen bonding of its Cl to the face's H", "shortest_distances_Å": {"its Cl to the face's Hf": 2.75, "its Mo to the face's O": 1.78}, "height_of_its_Mo_above_the_undisturbed_layer's_highest_heavy_atom_Å": -2.8, "bader_charge_of_the_bound_molecule_e": -0.55, "changes_among_the_surface's_own_bonds": "O99–H103 formed, and Hf74–O77 and O77–H103 parted", "notes": ["HSE06-D3(BJ)'s values are less sure, since the program warned of the bound precursor (dispersion reference change)."], "notes_on_the_results": {"doubts": ["A proton of the surface has already moved in the bound state, from which no path was searched, so a barrier from it is an upper limit, and a rate that waits on it a lower one."]}}, "reactions": [{"sort": "scission of its Mo–Cl bond", "equation": "MoCl₅ → MoCl₄* + Cl*", "outcome": "DFT converged a saddle, which in the learned potential leads from the whole precursor to the products. On the way in between the inhibitors, the potential found no hump that lay above both its own top of the reaction and a level 1.1 eV under the gas.", "values": [{"quantity": "energy of the saddle, from the layer and the gas apart", "eV": {"r²SCAN+rVV10": -0.48, "HSE06-D3(BJ)": -0.56, "optB88-vdW": -0.5, "rev-vdW-DF2": -0.19}, "agreement": "The slab's 4 methods with dispersion agree on the sign, and span 0.37 eV, or 77% of r²SCAN+rVV10's value."}, {"quantity": "barrier, from the bound precursor to the saddle", "eV": {"r²SCAN+rVV10": 1.76, "HSE06-D3(BJ)": 2.05, "optB88-vdW": 1.59, "rev-vdW-DF2": 1.63}, "agreement": "The slab's 4 methods with dispersion span 0.46 eV, or 26% of r²SCAN+rVV10's value."}, {"quantity": "that top less the same reaction's on the clean face, each from its own reactants apart, in its own cell and at its own best site, which needn't be the same one", "eV": {"r²SCAN+rVV10": 2.1, "HSE06-D3(BJ)": 2.33, "optB88-vdW": 1.86, "rev-vdW-DF2": 1.97}, "agreement": "The slab's 4 methods with dispersion agree on the sign, and span 0.47 eV, or 22% of r²SCAN+rVV10's value."}, {"quantity": "reaction energy with all the products on the surface, from the layer and the gas apart", "eV": {"r²SCAN+rVV10": -1.08, "HSE06-D3(BJ)": -1.34, "optB88-vdW": -1.13, "rev-vdW-DF2": -0.81}, "agreement": "The slab's 4 methods with dispersion agree on the sign, and span 0.53 eV, or 49% of r²SCAN+rVV10's value."}], "notes": ["HSE06-D3(BJ)'s values are less sure, since the program warned of the reaction's top (gap may close)."], "states": [{"state": "the reaction's top", "energy_eV": -0.48, "lengths_Å": {"Mo130–O99": 2.07, "Cl132–Hf73": 2.57, "Mo130–Cl132": 3.69}, "height_of_its_Mo_above_the_undisturbed_layer's_highest_heavy_atom_Å": -2.5, "bonded_neighbours_Å": {"Hf73": "O59 2.03, O63 2.09, O76 2.09, O77 2.13, O66 2.20, O67 2.41, Cl132 2.57", "O99": "H100 0.97, Mo130 2.07, Hf71 2.22", "Mo130": "O99 2.07, Cl134 2.22, Cl133 2.22, Cl131 2.27, Cl135 2.29", "Cl132": "Hf73 2.57"}, "bader_charges_e": {"Hf73": 2.7, "O99": -1.2, "Mo130": 2.1, "Cl132": -0.74}, "moments_muB": {"cell": 1.0, "Mo130": 1.02}, "gap_eV": {"r²SCAN+rVV10": 0.02, "HSE06-D3(BJ)": 0.08}, "dipole_e_Å": 0.39}, {"state": "the products on the surface", "energy_eV": -1.08, "lengths_Å": {"Mo130–O99": 1.97, "Cl132–Hf73": 2.65, "Mo130–Cl132": 4.82}, "height_of_its_Mo_above_the_undisturbed_layer's_highest_heavy_atom_Å": -2.7, "bonded_neighbours_Å": {"Hf73": "O59 2.01, O63 2.06, O76 2.08, O77 2.16, O66 2.18, O67 2.43, Cl132 2.65", "O99": "H100 1.00, Mo130 1.97, Hf71 2.30", "Mo130": "O99 1.97, Cl134 2.18, Cl131 2.26, Cl135 2.28, Cl133 2.29", "Cl132": "Hf73 2.65"}, "bader_charges_e": {"Hf73": 2.69, "O99": -1.17, "Mo130": 2.14, "Cl132": -0.76}, "moments_muB": {"cell": 1.0, "Mo130": 0.83}, "gap_eV": {"r²SCAN+rVV10": 0.22, "HSE06-D3(BJ)": 1.07}, "dipole_e_Å": 0.45}]}, {"sort": "exchange of its Cl with the face's O–H", "equation": "O–H* + MoCl₅ → O–MoCl₄* + HCl"}, {"sort": "an attack across the Si–O bond that anchors the inhibitor", "equation": "O–[C₃H₉Si]* + MoCl₅ → O–MoCl₄* + [C₃H₉Si]Cl", "outcome": "DFT converged a saddle, which in the learned potential leads from the whole precursor to the products. On the way in between the inhibitors, the potential found no hump that lay above both its own top of the reaction and a level 1.1 eV under the gas.", "doubts": ["Some of these results are doubtful; see the notes after them."], "values": [{"quantity": "energy of the saddle, from the layer and the gas apart", "eV": {"r²SCAN+rVV10": 0.18, "HSE06-D3(BJ)": -0.12, "optB88-vdW": 0.15, "rev-vdW-DF2": 0.35}, "agreement": "The slab's 4 methods with dispersion disagree on the sign, and span 0.47 eV, or 261% of r²SCAN+rVV10's value."}, {"quantity": "barrier, from the bound precursor to the saddle", "eV": {"r²SCAN+rVV10": 2.42, "HSE06-D3(BJ)": 2.49, "optB88-vdW": 2.24, "rev-vdW-DF2": 2.17}, "agreement": "The slab's 4 methods with dispersion span 0.32 eV, or 13% of r²SCAN+rVV10's value."}, {"quantity": "reaction energy with all the products on the surface, from the layer and the gas apart", "eV": {"r²SCAN+rVV10": -2.04, "HSE06-D3(BJ)": -2.48, "optB88-vdW": -2.09, "rev-vdW-DF2": -1.86}, "agreement": "The slab's 4 methods with dispersion agree on the sign, and span 0.62 eV, or 30% of r²SCAN+rVV10's value."}, {"quantity": "reaction energy with its last product in the gas, from the layer and the gas apart", "eV": {"r²SCAN+rVV10": -1.38, "HSE06-D3(BJ)": -1.66, "optB88-vdW": -1.26, "rev-vdW-DF2": -1.24}, "agreement": "The slab's 4 methods with dispersion agree on the sign, and span 0.42 eV, or 30% of r²SCAN+rVV10's value."}], "states": [{"state": "the reaction's top", "energy_eV": 0.18, "lengths_Å": {"Si117–Cl131": 2.41, "Mo130–O102": 1.77, "Si117–O102": 2.09, "Mo130–Cl131": 2.56}, "height_of_its_Mo_above_the_undisturbed_layer's_highest_heavy_atom_Å": -1.4, "bonded_neighbours_Å": {"O102": "Mo130 1.77, Si117 2.09", "Si117": "C122 1.87, C126 1.87, C118 1.88, O102 2.09, Cl131 2.41", "Mo130": "O102 1.77, Cl132 2.31, Cl135 2.33, Cl133 2.33, Cl134 2.45, Cl131 2.56", "Cl131": "Si117 2.41, Mo130 2.56"}, "bader_charges_e": {"O102": -1.06, "Si117": 2.9, "Mo130": 2.22, "Cl131": -0.65}, "moments_muB": {"cell": 1.0, "Mo130": 0.82}, "gap_eV": {"r²SCAN+rVV10": 1.33, "HSE06-D3(BJ)": 2.54}, "dipole_e_Å": -0.29}, {"state": "the products on the surface", "energy_eV": -2.04, "lengths_Å": {"Si117–Cl131": 2.12, "Mo130–O102": 1.71, "Si117–O102": 5.28, "Mo130–Cl131": 4.38}, "height_of_its_Mo_above_the_undisturbed_layer's_highest_heavy_atom_Å": -1.9, "bonded_neighbours_Å": {"O102": "Mo130 1.71, Hf55 2.27", "Si117": "C118 1.85, C122 1.85, C126 1.86, Cl131 2.12", "Mo130": "O102 1.71, Cl132 2.29, Cl135 2.31, Cl133 2.33, Cl134 2.37", "Cl131": "Si117 2.12"}, "bader_charges_e": {"O102": -0.94, "Si117": 2.94, "Mo130": 2.21, "Cl131": -0.79}, "moments_muB": {"cell": 1.0, "Mo130": 0.8}, "gap_eV": {"r²SCAN+rVV10": 1.56, "HSE06-D3(BJ)": 2.75}, "dipole_e_Å": 0.21}, {"state": "the surface without what leaves", "energy_eV": -1.38, "lengths_Å": {"Mo130–O102": 1.71}, "height_of_its_Mo_above_the_undisturbed_layer's_highest_heavy_atom_Å": -1.8, "bonded_neighbours_Å": {"O102": "Mo130 1.71, Hf55 2.26", "Mo130": "O102 1.71, Cl135 2.29, Cl132 2.32, Cl133 2.34, Cl134 2.36"}, "bader_charges_e": {"O102": -0.94, "Mo130": 2.21}, "moments_muB": {"cell": 1.0, "Mo130": 0.8}, "gap_eV": {"r²SCAN+rVV10": 1.73, "HSE06-D3(BJ)": 2.93}, "dipole_e_Å": -0.16}], "notes_on_the_results": {"doubts": ["Bonds that the equation doesn't show have changed in the reaction's top (Hf55–O102 parted), and its energy includes that."]}}], "rates": {"celsius": [250, 400, 550], "gas_pressure_Pa": 10, "log10_collisions_with_a_site_per_second": [4.1, 4.1, 4.0], "the_whole_molecule": {"vibrations": "estimated", "entropy_of_adsorption_J_per_mol_K_at_400_C_and_1_bar": -214, "desorption": {"log10_prefactor_per_second_at_400_C": 19.1, "arrhenius_activation_energy_eV_at_400_C": {"r²SCAN+rVV10": 2.17, "rev-vdW-DF2": 1.76, "optB88-vdW": 2.03, "HSE06-D3(BJ)": 2.55}, "log10_rate_constant_per_second": {"r²SCAN+rVV10": [-1.9, 2.8, 5.7], "rev-vdW-DF2": [2.1, 5.9, 8.3], "optB88-vdW": [-0.5, 3.8, 6.6], "HSE06-D3(BJ)": [-5.5, 0.0, 3.4], "spread": [7.6, 5.9, 4.9]}}, "log10_share_of_sites_taken_if_it_did_not_react": {"r²SCAN+rVV10": [0.0, 0.0, -1.7], "rev-vdW-DF2": [0.0, -1.8, -4.2], "optB88-vdW": [0.0, -0.2, -2.6], "HSE06-D3(BJ)": [0.0, 0.0, -0.1], "spread": [0.0, 1.8, 4.1]}}, "reactions": [{"equation": "MoCl₅ → MoCl₄* + Cl*", "note": "By r²SCAN+rVV10 at 250 °C its product mostly falls back, so its rate rests on the assumed further step, and would be higher if that is quicker.", "vibrations": "from the clean face and estimated", "over_its_transition_state_from_the_bound_molecule": {"log10_prefactor_per_second_at_400_C": 13.2, "log10_rate_constant_per_second": {"r²SCAN+rVV10": [-4.3, -0.4, 2.1], "rev-vdW-DF2": [-3.1, 0.5, 2.9], "optB88-vdW": [-2.7, 0.9, 3.1], "HSE06-D3(BJ)": [-7.1, -2.6, 0.3], "spread": [4.4, 3.5, 2.8]}}, "log10_rate_per_site_per_second_if_it_were_the_only_reaction": {"r²SCAN+rVV10": [-10.6, -8.0, -8.0], "rev-vdW-DF2": [-9.2, -8.7, -9.6], "optB88-vdW": [-8.7, -6.7, -7.6], "HSE06-D3(BJ)": [-11.7, -8.8, -7.1], "spread": [3.0, 2.1, 2.5]}}, {"equation": "O–H* + MoCl₅ → O–MoCl₄* + HCl"}, {"equation": "O–[C₃H₉Si]* + MoCl₅ → O–MoCl₄* + [C₃H₉Si]Cl, where the inhibitor's group is in square brackets", "vibrations": "estimated", "over_its_transition_state_from_the_bound_molecule": {"log10_prefactor_per_second_at_400_C": 13.2, "log10_rate_constant_per_second": {"r²SCAN+rVV10": [-10.6, -5.3, -2.0], "rev-vdW-DF2": [-8.2, -3.4, -0.4], "optB88-vdW": [-8.9, -4.0, -0.9], "HSE06-D3(BJ)": [-11.3, -5.9, -2.4], "spread": [3.1, 2.5, 2.0]}}, "log10_rate_per_site_per_second_if_it_were_the_only_reaction": {"r²SCAN+rVV10": [-10.6, -5.4, -3.6], "rev-vdW-DF2": [-8.2, -5.3, -4.7], "optB88-vdW": [-8.9, -4.2, -3.4], "HSE06-D3(BJ)": [-11.3, -5.9, -2.5], "spread": [3.1, 1.7, 2.2]}}]}, "notes_on_the_results": {"doubts": ["D3's coefficients for Mo switch near these structures, by a step of about 0.12 eV for each such atom, so HSE06-D3(BJ)'s values are less sure."]}}, "run_times": ["annealing of the layer with the learned potential PET-MAD and D3(BJ), 2 runs (129 to 141 atoms): 707 to 1,006 s each on 16 vCPUs (AMD EPYC).", "search for the precursor's poses on the layer with the learned potential PET-MAD and D3(BJ), 2 runs (135 to 147 atoms): 631 to 1,089 s each on 16 vCPUs (AMD EPYC, Intel Xeon).", "search for the precursor's reaction in the layer with the learned potential PET-MAD and D3(BJ), 6 runs (135 to 147 atoms): 2,229 to 3,968 s each on 16 vCPUs (AMD EPYC, Intel Xeon).", "r²SCAN+rVV10 relaxation of a molecule in the DFT code, with the learned potential PET-MAD choosing the steps, 4 runs (2 to 14 atoms): 15 to 104 s each on 8 vCPUs (AMD EPYC).", "r²SCAN+rVV10 single point of a molecule in the DFT code, with a search for lower electronic states, 4 runs (2 to 14 atoms): 16 to 59 s each on 8 vCPUs (AMD EPYC).", "r²SCAN+rVV10 relaxation, with the learned potential PET-MAD choosing the steps, 24 runs (121 to 147 atoms): 34 to 1,169 s each on 16 vCPUs (AMD EPYC, Intel Xeon).", "anneals by molecular dynamics, and relaxations with a learned potential, and not DFT, 10 runs (135 to 147 atoms): 127 to 207 s each on one shared H100.", "r²SCAN+rVV10 single point, with a search for lower electronic states, 19 runs (121 to 147 atoms): 157 to 390 s each on 16 vCPUs (AMD EPYC, Intel Xeon).", "r²SCAN+rVV10 search for a saddle in the DFT code, with the learned potential PET-MAD choosing the steps, 11 runs (135 to 147 atoms): 368 to 2,374 s each on 16 vCPUs (AMD EPYC, Intel Xeon).", "rev-vdW-DF2 single point, with a search for lower electronic states, 3 runs (129 to 141 atoms): 79 to 98 s each on 16 vCPUs (AMD EPYC).", "optB88-vdW single point, with a search for lower electronic states, 3 runs (129 to 141 atoms): 93 to 100 s each on 16 vCPUs (AMD EPYC).", "HSE06-D3(BJ) single point, with a search for lower electronic states, 3 runs (129 to 141 atoms): 19 to 20 s each on one H200.", "rev-vdW-DF2 single point of a molecule in the DFT code, with a search for lower electronic states, 4 runs (2 to 14 atoms): 15 to 51 s each on 8 vCPUs (AMD EPYC, Intel Xeon).", "optB88-vdW single point of a molecule in the DFT code, with a search for lower electronic states, 4 runs (2 to 14 atoms): 11 to 51 s each on 8 vCPUs (AMD EPYC, Intel Xeon).", "HSE06-D3(BJ) single point of a molecule in the DFT code, with a search for lower electronic states (6 atoms): 16 s on one H200.", "HSE06-D3(BJ) single point of a molecule in the DFT code, with a search for lower electronic states, 3 runs (2 to 14 atoms): 14 to 68 s each on 8 vCPUs (AMD EPYC, Intel Xeon).", "rev-vdW-DF2 single points on 8 structures in the DFT code, with a search for lower electronic states, 2 runs (135 to 147 atoms): 1,032 to 1,460 s each on 16 vCPUs (AMD EPYC).", "optB88-vdW single points on 8 structures in the DFT code, with a search for lower electronic states, 2 runs (135 to 147 atoms): 1,158 to 1,299 s each on 16 vCPUs (AMD EPYC).", "HSE06-D3(BJ) single points on 8 structures in the DFT code, with a search for lower electronic states, 2 runs (135 to 147 atoms): 167 to 189 s each on one H200."]}